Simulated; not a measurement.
{"subject": "Diffusion of one Cu adatom on Cu(111) under 1.5% of biaxial tension", "series": ["Adatoms on Cu(111) under 1.5% of biaxial tension, in which the adatom changes", "Cu adatoms on Cu(111), under strain, in which the biaxial strain changes"], "substrate": "The cell has Cu₆₄ and one adatom, in 10.22 × 10.22 Å at 60°, and is 21.7 Å high. It was cut from the fcc crystal (a = 3.561 Å in r²SCAN+rVV10), with close-packed rows along x, and its lowest 32 atoms are held. The clean slab was relaxed in each semilocal method, also from one random shake, which found nothing lower by over 0.02 eV. No other reconstruction was tried, whatever the real face does.", "method": {"r²SCAN+rVV10": "Plane-wave PAW in the DFT code, with a cutoff of 450 eV (the middle of a smooth one), 3 × 3 k-points centred on Γ, Gaussian smearing of 0.15 eV extrapolated to zero, and a dipole correction. Sites and saddles were run without spin, unless a test of each found a lower magnetic state. Each site and saddle is converged to 0.03 eV/Å on DFT's own forces, and each saddle's DFT curvature along its path is negative or nearly zero, unless a doubt says otherwise. Forces had an SCF tolerance of 1e-6 eV an atom, which is looser than the default. Each energy had the default, and the program's search for lower electronic states.", "PBEsol": "Converged in the same way at its own lattice constant (+0.1%), with a cutoff of 420 eV. Its points began at r²SCAN+rVV10's, and it had no search of its own for other sites or paths.", "RPBE": "Converged in the same way at its own lattice constant (+3.2%), with a cutoff of 420 eV. Its points began at r²SCAN+rVV10's, and it had no search of its own for other sites or paths.", "search": "The learned potential PET-MAD-S v1.6.0, corrected to this case's 9 r²SCAN+rVV10 points, proposed the structures. From 6 unlike places it found 2 sites and traced 1 path between sites, and 4 exchanges with one surface atom, of which DFT followed the lowest if it came within about 0.6 eV of the hops. Every energy here is DFT's, but which sites a saddle joins, and the stability of each point in other directions, rest on that corrected potential.", "left_out": "The energies have no zero-point or thermal part, and no spin–orbit coupling. The cell is neutral, and the surface has no defects but those named."}, "known_errors": ["No measurement on a strained, capped, alloyed or partly covered metal was compared. Against 87 measured barriers on flat faces, mostly of metals, r²SCAN+rVV10's median error is 26% (0.08 eV), more often too high than too low, which misses our mark of 20%. Between cases that share an adatom or a substrate and differ by over 0.1 eV, it has the right order in 169 of 186 pairs, with a mean error of 47% of the mean difference. The measurements have errors too, and those of different laboratories sometimes differ severalfold. On the 67 that all three have, the median errors are 25% in r²SCAN+rVV10, 26% in PBEsol and 19% in RPBE.", "Against 26 measured adsorption energies of metal atoms, nearly all on metals, r²SCAN+rVV10's median error is 26% (0.53 eV; always guessing the measured median gives 15%), and it binds too strongly in 21. That misses our mark of 10%.", "A harder search from other starts, begun on another potential, was made for 24 random cases of this sort. It changed none of 31 barriers by over 0.03 eV, and 2 more had a value in only one of the searches. Rearranged structures are only met by chance, and it met one over 0.1 eV below the usual search's lowest in 1 of those cases. In one its lowest site was 1.6 eV (20%) higher.", "In 15 random cases on flat metals, two more layers with a finer k-mesh and more vacuum changed barriers by a mean of 0.01 eV (2% of their mean size) and at most 0.03 eV, and adsorption energies by a mean of 0.04 eV (1% or less of their mean size) and at most 0.14 eV. In 1 case the larger cell gave no barrier. In one more the two cells' lowest sites were unlike structures, 2.8 eV apart.", "In 11 random cases on flat metals, a wider cell changed barriers by a mean of 0.01 eV (3% of their mean size) and at most 0.07 eV, and adsorption energies by a mean of 0.04 eV (1% of their mean size) and at most 0.11 eV. In one more the two cells' lowest sites were unlike structures, 1.1 eV apart."], "meanings": "An adsorption energy is from the clean slab and the free atom, and is negative where the atom binds. A barrier for hopping is the highest saddle on the lowest route that was found from the adatom's lowest site to a copy of it, less that site's energy. A structure counts as rearranged, and not as a site, if an atom of the slab has left its place, or if the adatom lies over 2 Å below where it would touch the slab from above (by covalent radii).", "energies_eV": {"barrier for hopping, in the easiest direction": {"r²SCAN+rVV10": 0.063, "PBEsol": 0.064, "RPBE": 0.057}, "adsorption energy": {"r²SCAN+rVV10": -3.187, "PBEsol": -3.125, "RPBE": -2.317}}, "agreement_between_methods": ["The barrier for hopping spans 0.007 eV among these 3 methods, or 11% of their mean size.", "The adsorption energy spans 0.870 eV among these 3 methods, or 30% of their mean size.", "They agree on the sign of each energy that more than one of them gives."], "rates_per_second": {"about": "At 25, 100, 250 and 400 °C, for crossing one copy of that saddle from the site that its barrier counts from, by transition-state theory with no tunnelling or recrossing. Every method takes r²SCAN+rVV10's prefactors, which treat the adatom alone, on a held slab, as a quantum harmonic oscillator. The prefactors haven't been checked against measurements, and an error of 0.1 eV in a barrier changes a rate 49-fold at 25 °C and 5.6-fold at 400 °C.", "hopping, in the easiest direction": {"prefactor": "2.0e12, 2.0e12, 2.0e12, 2.0e12 (from vibrations of 2.8, 2.8 and 5.7 THz at the site, and 3.7 and 5.7 THz across the saddle)", "note": "The barrier is under 3 kT from 25 °C in r²SCAN+rVV10, PBEsol and RPBE. The motion is then no longer by separate hops, and the rate is only a scale.", "r²SCAN+rVV10": "1.8e11, 2.9e11, 5.0e11, 6.9e11", "PBEsol": "1.7e11, 2.8e11, 4.9e11, 6.8e11", "RPBE": "2.2e11, 3.5e11, 5.8e11, 7.6e11", "fastest_over_slowest": "1.3, 1.2, 1.2, 1.1"}}, "routes_in_r²SCAN+rVV10": {"barrier for hopping, in the easiest direction": "Routes of this height span the whole plane. On the corrected potential one of them has 2 moves, of 1.5 and 1.5 Å, and advances by (2.6, 0.0) Å."}, "sites_and_saddles_in_r²SCAN+rVV10": {"lowest site": {"place": "an fcc hollow (above no atom of the second layer)", "nearest_neighbours_A": "3 Cu at 2.35", "height_over_the_clean_slab's_outermost_atom_A": 1.8, "most_displaced_atom_of_the_slab": "Cu, by 0.04 Å", "adatom's_Bader_charge_e": 0.03, "adatom's_Hirshfeld_moment_muB": 0.0, "change_in_the_work_function_eV": -0.33, "atoms_around_the_adatom_A": "Cu 0.00 0.00 0.00; Cu 1.31 -0.76 -1.80; Cu -1.31 -0.76 -1.80; Cu 0.00 1.51 -1.80; Cu 2.55 1.47 -1.77; Cu -2.55 1.47 -1.77; Cu 0.00 -2.94 -1.77; Cu -1.28 0.74 -3.81; Cu 1.28 0.74 -3.81; Cu 0.00 -1.48 -3.81"}, "saddle of the hop": {"energy_over_the_lowest_site_eV": 0.063, "place": "a bridge", "nearest_neighbours_A": "2 Cu at 2.29, 1 Cu at 2.70", "height_over_the_clean_slab's_outermost_atom_A": 1.78, "most_displaced_atom_of_the_slab": "Cu, by 0.12 Å", "adatom's_Bader_charge_e": 0.03, "adatom's_Hirshfeld_moment_muB": 0.0, "change_in_the_work_function_eV": -0.32, "adatom's_rough_share_of_the_motion_along_the_path": 0.98, "atoms_around_the_adatom_A": "Cu 0.00 0.00 0.00; Cu -0.66 -1.20 -1.84; Cu 0.71 1.17 -1.84; Cu -1.82 1.05 -1.69; Cu 1.88 -1.09 -1.70; Cu -3.18 -1.13 -1.77; Cu -0.61 3.32 -1.77; Cu 0.67 -3.35 -1.77; Cu 3.24 1.09 -1.77; Cu -0.60 0.35 -3.80"}, "other site 1": {"energy_over_the_lowest_site_eV": 0.014, "place": "an hcp hollow (above an atom of the second layer)", "nearest_neighbours_A": "3 Cu at 2.35", "height_over_the_clean_slab's_outermost_atom_A": 1.8, "most_displaced_atom_of_the_slab": "Cu, by 0.03 Å", "adatom's_Bader_charge_e": 0.03, "adatom's_Hirshfeld_moment_muB": 0.0, "change_in_the_work_function_eV": -0.33, "atoms_around_the_adatom_A": "Cu 0.00 0.00 0.00; Cu 1.31 0.75 -1.80; Cu 0.00 -1.51 -1.80; Cu -1.31 0.75 -1.80; Cu 2.55 -1.47 -1.78; Cu 0.00 2.94 -1.78; Cu -2.55 -1.47 -1.78; Cu 0.00 0.00 -3.83"}}, "clean_surface": {"work_function_eV": {"r²SCAN+rVV10": 4.88, "PBEsol": 4.89, "RPBE": 4.53}, "top_layer's_d_band_centre_from_the_Fermi_level_eV": {"r²SCAN+rVV10": {"Cu": -2.57}}}, "free_atom": {"moment_muB": {"r²SCAN+rVV10": 1.0, "PBEsol": 1.0, "RPBE": 1.0}}, "run_times": ["r²SCAN+rVV10 relaxation of a bulk metal in the DFT code (1 atoms): 8 s on 8 vCPUs (AMD EPYC).", "r²SCAN+rVV10 relaxation of a clean slab (64 atoms): 277 s on 16 vCPUs (AMD EPYC).", "search for sites and paths on the learned potential PET-MAD-S v1.6.0 (65 atoms): 151 s on 8 vCPUs (AMD EPYC).", "r²SCAN+rVV10 single points that steer the search in the DFT code, 2 runs (65 atoms): 49 to 171 s each on 16 vCPUs (AMD EPYC).", "search for sites and paths on the learned potential PET-MAD-S v1.6.0, corrected to the DFT points so far, 2 runs (65 atoms): 152 to 260 s each on 8 vCPUs (AMD EPYC).", "r²SCAN+rVV10 points that settle a minimum, and its search for lower states, in the DFT code, 2 runs (65 atoms): 502 to 534 s each on 16 vCPUs (AMD EPYC).", "r²SCAN+rVV10 points that settle a saddle, and its search for lower states, in the DFT code (65 atoms): 496 s on 16 vCPUs (AMD EPYC).", "r²SCAN+rVV10 single point of a clean slab, with the search for lower states, in the DFT code (64 atoms): 398 s on 16 vCPUs (AMD EPYC).", "r²SCAN+rVV10 states of a free atom in the DFT code (1 atoms): 31 s on 8 vCPUs (AMD EPYC).", "r²SCAN+rVV10 single points for the adatom's vibrations in the DFT code, 2 runs (65 atoms): 230 to 261 s each on 16 vCPUs (AMD EPYC).", "PBEsol relaxation of a bulk metal in the DFT code (1 atoms): 7 s on 8 vCPUs (AMD EPYC).", "PBEsol relaxation of a clean slab, 2 runs (64 atoms): 25 to 278 s each on 16 vCPUs (AMD EPYC).", "PBEsol single point of a clean slab, with the search for lower states, in the DFT code (64 atoms): 299 s on 16 vCPUs (AMD EPYC).", "PBEsol states of a free atom in the DFT code (1 atoms): 11 s on 8 vCPUs (AMD EPYC).", "PBEsol points that settle a minimum, and its search for lower states, in the DFT code, 2 runs (65 atoms): 193 to 219 s each on 16 vCPUs (AMD EPYC).", "PBEsol points that settle a saddle, and its search for lower states, in the DFT code (65 atoms): 290 s on 16 vCPUs (AMD EPYC).", "RPBE relaxation of a bulk metal in the DFT code (1 atoms): 6 s on 8 vCPUs (AMD EPYC).", "RPBE relaxation of a clean slab, 2 runs (64 atoms): 23 to 258 s each on 16 vCPUs (AMD EPYC).", "RPBE single point of a clean slab, with the search for lower states, in the DFT code (64 atoms): 257 s on 16 vCPUs (AMD EPYC).", "RPBE states of a free atom in the DFT code (1 atoms): 11 s on 8 vCPUs (AMD EPYC).", "RPBE points that settle a minimum, and its search for lower states, in the DFT code, 2 runs (65 atoms): 232 to 282 s each on 16 vCPUs (AMD EPYC).", "RPBE points that settle a saddle, and its search for lower states, in the DFT code (65 atoms): 288 s on 16 vCPUs (AMD EPYC)."]}